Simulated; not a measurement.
{"formula": "ZnGa2Sn2", "space_group": "P4/mbm", "property": "Bader charges", "method": {"name": "r²SCAN, with Bader's analysis of the density", "program": "our DFT code", "known_error": "In our tests on over 100 crystals, our DFT code's and VASP's mean charges of an element differed by 0.01 e in the median, and by about 0.3 e at most, in perchlorates, where our DFT code's match a calculation with all the electrons."}, "notes": ["A Bader charge is not an oxidation state: in a salt it's usually smaller, and in an alloy it also counts how the atoms share the space.", "Our own script averages the atoms' charges, and gives any maximum of the density on a bond between two like atoms of a non-metal or metalloid to those atoms.", "Electrons between the atoms, as in an electride, count as an atom's unless the density has a maximum there.", "The values leave out spin–orbit coupling.", "The remaining notes are on the crystal's structure and ground state.", "r²SCAN puts grey tin, the reference for Sn, about 0.1 eV per atom too far below white tin, the metal (against the real difference in Mehl et al., arXiv:2010.07168). So a metal's formation energy can be about 0.1 eV too high for each Sn atom, as our fit to measured intermetallics also finds, with a wide scatter. That changes its energy above the hull only where elemental Sn is a competing phase."], "caution": "The crystal's structure or ground state is in some doubt; see the notes after the results.", "values": {"mean_charges_e": {"Zn": -0.03, "Ga": -0.01, "Sn": 0.02}, "mean_basin_volumes_Å3": {"Zn": 17.7, "Ga": 19.4, "Sn": 28.2}}, "structure": {"cell": {"a": 6.433, "c": 5.456}, "sites": [["Zn", "2a", 0, 0, 0], ["Ga", "4g", 0.137, 0.637, 0], ["Sn", "4h", 0.2235, 0.7235, 0.5]], "relaxed_in": "r²SCAN", "starting_structure": "a calculated one from the Alexandria database"}, "ground_state": {"method": "r²SCAN", "program": "our DFT code", "energy_above_hull_meV_per_atom": 185, "magnetic_order": "none"}, "notes_on_the_results": {"notes": ["The remaining notes are on the crystal's structure and ground state.", "The crystal's relaxation moved far from the starting structure."]}, "run_times": {"this_property": ["Our DFT code, r²SCAN single point with Bader charges (10 atoms, 384 k-points): 45 s on 4 vCPUs (Intel Xeon)."]}}